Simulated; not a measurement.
{"formula": "Cd4As2Br3", "space_group": "Pa-3", "property": "relaxed structure and ground state", "method": {"name": "vdW-DF2", "program": "VASP 6.6.1", "in_general": "The crystal is relaxed with density functional theory in VASP, a plane-wave PAW code, using vdW-DF2, a nonlocal van der Waals functional, with spin. DFT starts from a learned potential's guess (PET-MAD or PET-OMat) where that lies near the starting structure, and from the starting structure too where the guess goes far. A few collinear magnetic orders are tried wherever a moment survives, and the relaxation keeps the starting symmetry unless such an order lowers it. All this is at 0 K, for perfectly ordered crystals, without zero-point energy, spin–orbit coupling or a Hubbard U. VASP gives the energies, forces and stresses, and our own optimiser moves the atoms and the cell, with the stress corrected for the finite cutoff."}, "values": {"volume_Å3_per_atom": 32.32, "density_g_per_cm3": 4.79, "formation_energy_eV_per_atom": -0.554, "band_gap_eV": 0.55, "least_direct_gap_eV": 0.55, "magnetic_order": "none"}, "structure": {"cell": {"a": 13.251}, "sites": [["Cd", "8c", 0.2222, 0.2222, 0.2222], ["Cd", "24d", 0.0097, 0.7502, 0.473], ["As", "8c", 0.106, 0.106, 0.106], ["As", "8c", 0.4455, 0.4455, 0.4455], ["Br", "24d", 0.0675, 0.7344, 0.6864]], "relaxed_in": "vdW-DF2", "starting_structure": "a measured one from the Crystallography Open Database", "before_relaxation": {"space_group": "Pa-3", "cell": {"a": 12.625}, "sites": [["Cd", "8c", 0.2197, 0.2197, 0.2197], ["Cd", "24d", 0.0124, 0.7491, 0.4737], ["As", "8c", 0.1024, 0.1024, 0.1024], ["As", "8c", 0.4452, 0.4452, 0.4452], ["Br", "24d", 0.0683, 0.738, 0.6875]]}}, "measured": ["Measured at 150 K: a = 12.625 Å (Kars et al., Acta Crystallographica E, 2014; COD 2239407). The relaxed volume is 15.6% larger. In the measured cell, the relaxed fractional coordinates put every atom within 0.08 Å of its measured place."], "notes_on_the_results": {"notes": ["Relaxed Cd₄As₂Br₃: space group Pa-3, 72 atoms in the primitive cell, 32.32 Å³ per atom, 4.79 g/cm³", "Neighbours: Cd1 has 1 As at 2.67 Å and 3 Br at 2.88 Å [CdAsBr₃, with angles of 90 and 125°]. Cd2 has 2 As at 2.66 and 2.68 Å and 2 Br at 2.94 and 3.14 Å [CdAs₂Br₂, with angles of 84 to 140°]. As1 has 4 Cd (3 at 2.66 and 1 at 2.67 Å). As2 has 1 As at 2.50 Å and 3 Cd at 2.68 Å. Br has 3 Cd (1 at 2.88, 1 at 2.94 and 1 at 3.14 Å).", "Formation energy: −0.554 eV per atom, from hcp Cd (space group P6_3/mmc), grey As (space group R-3m) and solid Br₂ (space group Cmce).", "Magnetism: no moments survive from a start with parallel spins.", "Band gap (vdW-DF2): 0.55 eV, direct, at Γ."]}, "run_times": {"this_calculation": ["The learned potential PET-MAD, first guess at the structure, which DFT may not use (72 atoms): 17 s on 4 vCPUs (AMD EPYC).", "VASP, vdW-DF2 single point, 3 runs (72 atoms): from 15 min (4 k-points, spin-polarised, light settings) to 41 min (16 k-points) on 32 vCPUs, summing to 81 min.", "The learned potential PET-OMat, finite-difference Hessian to precondition DFT's relaxation (72 atoms): 9 s on 4 vCPUs (AMD EPYC).", "VASP, vdW-DF2 relaxation (72 atoms, 4 k-points, 4 steps): 45 min on 32 vCPUs (Intel Xeon).", "VASP, vdW-DF2 single point with band energies (72 atoms, 3×3×3 k-mesh, bands at 20 k-points): 66 min on 32 vCPUs (AMD EPYC).", "Together these used 103 vCPU-hours."]}}